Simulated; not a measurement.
{"what": "The least recoil energy that knocks MoO off a surface, as in sputtering and in the ion step of plasma atomic layer etching", "surface": "a monolayer of MoS₂, then modified (S replaced by 2 O: 16 in the cell, or 11.5 per nm²)", "kick": "It's given to the group MoO, led by its Mo, along the outward normal. All its atoms get the same velocity, whereas a real collision usually hits one. Of a recoil of the Mo alone, only 86% would be the motion of the group as a whole, so its threshold could be quite different.", "series": "Other records change the material, its ending, the modifier, its coverage, the kicked atoms or the angle.", "method": "Born–Oppenheimer molecular dynamics in plane-wave PAW DFT, with r²SCAN in VASP, a cutoff of 400 eV and no dipole correction. It has Γ alone, Gaussian smearing of 0.08 eV, whose free energy it follows, and the PAW files Mo, O and S.", "search": "The kicked atoms are given one common velocity, and the rest start still, at 0 K. Velocity Verlet moves them on VASP's forces, with no thermostat and a time step that keeps each move under about 0.1 Å. As bonds stretch, the electrons are solved again from spin-polarised starts, and a lower state is taken. A trial near the threshold then goes back to about where that state became the lower. The energy that it still gains is added to the outward motion of the kicked atoms and their ligands. A trial ends once the leading atom has turned back, or has come clear, with whatever it carries, by 2.5 Å more than the covalent radii's sum and at least 4 Å, or by 0.8 Å less once it's over the whole slab and pulled by under 0.2 eV/Å. One that does neither in 1.6 ps or 700 steps, or that nears the slab's next image, counts as not leaving. One that is clear counts as leaving if it has energy to spare. That is its kinetic energy along the normal, less the binding that remains and the numerical drift of the total energy, of which a hot molecule, or one with atoms that weren't kicked, is charged only its rise's share. The binding comes from the slab and the fragment calculated apart, each neutral and as it stands. Kicks are tried until one that takes it off and one that doesn't lie within 6%. That assumes that a stronger kick never does less, which can fail where the atom runs into others or can take them with it. Where that seemed likely, a weaker kick was tried too.", "limits": "This is one site and one direction, and counts only the first flight. What leaves is taken to be neutral, and the electrons stay in their lowest state that was found. Their total spin is free to change, which a real flight may be too quick for, and would then cost more. There are no vibrations, which would spread the threshold, and no spin–orbit coupling, which would lower it for a heavy open-shell atom. It isn't the ion energy at which sputtering begins, since an ion passes on only part of its energy, and that has to be turned outwards.", "check_against_measurements": "Three thresholds in r²SCAN were checked against electron-beam damage. A threshold's largest part is the energy to free an atom, which was checked by 24 elements' cohesive energies, without zero-point or spin–orbit terms. In r²SCAN those are a mean of 0.36 eV (6%) off, and the differences between elements 0.51 eV (25%), of which 94% have the right sign. The three thresholds meet the marks that were set beforehand, and those differences miss theirs, of 20%. Neither check has a surface of this sort, so it's unchecked.", "slab": "Mo₁₆O₃₂S₁₆, over 140 Å². The sheet has the bulk crystal's lattice, and hangs free. The modified layer is the lowest, in r²SCAN+rVV10 in our DFT code, of those that learned potentials proposed after 34,861 trial structures. A plasma leaves a layer that is less ordered, and often thicker. Its lattice is r²SCAN+rVV10's, from our DFT code. Its free atoms were relaxed in r²SCAN in VASP, to a largest force of 0.04 eV/Å.", "threshold_in_r²SCAN": {"eV": 13.8, "between_eV": [13.58, 14.02], "found": "as the middle of those two kicks, to within 1.6%", "the_Mo_leaves_just_above_it_as": "MoO₃"}, "the_kicked_atoms": {"about": "In r²SCAN, before the kick. Bonds are judged by distance, up to 1.25 times the covalent radii's sum, but none is counted between a compound's cations, and only one for an H on a non-metal. Bader's charges scatter by about 0.1 e between like atoms.", "kicked_mass_Da": 111.9, "depth_of_the_Mo_under_the_highest_atom_Å": 1.17, "bonds_to_the_rest_Å": {"Mo–O": [1.79, 1.83, 1.87]}, "bonds_within_the_group_Å": {"Mo–O": [1.7]}, "Bader_charges_e": {"the_kicked_Mo": 2.36, "the_whole_group": 1.71, "mean_of_the_atoms_that_hold_it": {"O": -0.91}}, "the_slab's_gap_on_these_k_points_eV": 0.98}, "frozen_removal_energy": {"about": "The energy to take the kicked atoms far away with every atom frozen, theirs and the slab's, as single points on the r²SCAN structure. The slab and the free atoms are each neutral, and each the lowest that a few starting spins led to. The other methods start from r²SCAN's electronic states, and only rVV10 has long-range dispersion. Nothing relaxes, so it's more than a desorption energy.", "eV": {"r²SCAN": 15.95, "r²SCAN+rVV10": 16.24, "PBEsol": 16.77, "RPBE": 14.78, "HSE06": 15.39}, "the_methods": "agree that it costs energy", "spread_eV": 1.99, "spread_%_of_r²SCAN's": 12.5, "moments_in_r²SCAN_μB": {"free MoO": 4, "the slab that is left": 3.98}}, "trials_in_r²SCAN": [{"kick_eV": 13.58, "outcome": "the Mo turned back", "after_fs": 419, "steps_calculated": 186, "highest_rise_of_the_group's_centre_Å": 4.34, "gained_by_changes_of_spin_state_eV": 0.03, "drift_of_the_total_energy_%_of_the_kick": 0.9}, {"kick_eV": 14.02, "outcome": "MoO₃ leaves", "after_fs": 184, "steps_calculated": 81, "highest_rise_of_the_group's_centre_Å": 4.19, "kinetic_energy_along_the_normal_eV": 1.94, "binding_that_remains_eV": 0.07, "spare_eV": 1.73, "gained_by_changes_of_spin_state_eV": 0.03, "drift_of_the_total_energy_%_of_the_kick": 1.8}, {"kick_eV": 14.48, "outcome": "MoO₃ leaves", "after_fs": 165, "steps_calculated": 75, "highest_rise_of_the_group's_centre_Å": 4.19, "kinetic_energy_along_the_normal_eV": 2.58, "binding_that_remains_eV": 0.06, "spare_eV": 2.36, "gained_by_changes_of_spin_state_eV": 0.02, "drift_of_the_total_energy_%_of_the_kick": 1.9}, {"kick_eV": 15.43, "outcome": "MoO₃ leaves", "after_fs": 131, "steps_calculated": 62, "highest_rise_of_the_group's_centre_Å": 3.95, "kinetic_energy_along_the_normal_eV": 3.79, "binding_that_remains_eV": 0.11, "spare_eV": 3.52, "gained_by_changes_of_spin_state_eV": 0.02, "drift_of_the_total_energy_%_of_the_kick": 1.4}, {"kick_eV": 17.53, "outcome": "MoO₃ leaves", "after_fs": 112, "steps_calculated": 68, "highest_rise_of_the_group's_centre_Å": 3.92, "kinetic_energy_along_the_normal_eV": 5.83, "binding_that_remains_eV": 0.11, "spare_eV": 5.61, "gained_by_changes_of_spin_state_eV": 0.04, "drift_of_the_total_energy_%_of_the_kick": 0.9}, {"kick_eV": 22.63, "outcome": "MoO₃ leaves", "after_fs": 89, "steps_calculated": 63, "highest_rise_of_the_group's_centre_Å": 3.85, "kinetic_energy_along_the_normal_eV": 10.33, "binding_that_remains_eV": 0.16, "spare_eV": 10.06, "gained_by_changes_of_spin_state_eV": 0.03, "drift_of_the_total_energy_%_of_the_kick": 0.7}], "the_slowest_flight_that_left": {"about": "In r²SCAN, after the kick of 14.02 eV. The rise, the kinetic energy and the pull are along the normal, for the centre of mass of the kicked atoms with any ligands that hung on them, less any that have broken away. Their moment is that within the PAW spheres, which hold only part of it.", "columns": ["fs", "rise_Å", "kinetic_energy_eV", "the_cell's_potential_energy_eV", "pull_back_eV_per_Å", "moment_μB"], "rows": [[12.1, 0.57, 11.43, 2.18, 6.75, 0.0], [23.15, 1.02, 7.99, 4.44, 8.26, 0.0], [39.24, 1.53, 4.2, 6.47, 5.46, 0.0], [61.86, 2.04, 1.95, 6.71, 3.28, 0.0], [89.14, 2.54, 2.59, 8.0, -2.57, 0.0], [112.48, 3.06, 2.83, 7.34, 0.62, 0.0], [135.86, 3.53, 1.56, 8.72, 4.42, 0.0], [172.88, 4.03, 1.11, 9.09, -1.01, 0.0]], "hardest_pull_eV_per_Å": 8.26, "at_a_rise_of_Å": 1.02, "as_MoO₃_comes_clear": {"angle_from_the_normal_deg": 18, "kinetic_energy_of_its_sideways_motion_eV": 0.2, "kinetic_energy_of_its_rotation_and_vibration_eV": 0.77, "kinetic_energy_of_the_slab_eV": 3.15, "largest_move_of_an_atom_of_the_slab_Å": 1.84}}, "tests_of_the_method": {"The frozen removal energy in r²SCAN on a shifted 2×2 mesh": {"eV": 15.94, "difference_eV": -0.01, "difference_%": 0.0}}, "structure": {"about": "In Å, with atoms counted from 0.", "cell": [[12.693, 0.0, 0.0], [-6.346, 10.992, 0.0], [0.0, 0.0, 19.4]], "symbols": ["S", "S", "S", "S", "S", "S", "S", "S", "S", "S", "S", "S", "S", "S", "S", "S", "Mo", "Mo", "Mo", "Mo", "O", "O", "O", "O", "O", "O", "O", "O", "Mo", "Mo", "Mo", "Mo", "O", "O", "O", "O", "O", "O", "O", "O", "Mo", "Mo", "Mo", "Mo", "O", "O", "O", "O", "O", "O", "O", "O", "Mo", "Mo", "Mo", "Mo", "O", "O", "O", "O", "O", "O", "O", "O"], "positions": [[1.682, 0.735, 1.542], [-0.113, 3.612, 2.115], [-1.379, 6.561, 2.162], [-3.154, 9.185, 2.179], [4.969, 1.064, 2.162], [3.193, 3.689, 2.178], [1.682, 6.231, 1.543], [-0.113, 9.108, 2.115], [8.028, 0.735, 1.542], [6.235, 3.615, 2.114], [4.968, 6.561, 2.163], [3.192, 9.185, 2.178], [11.313, 1.064, 2.162], [9.538, 3.689, 2.179], [8.028, 6.231, 1.543], [6.234, 9.11, 2.114], [1.453, 6.05, 5.793], [-1.284, 4.727, 3.527], [-3.525, 7.175, 3.05], [-2.732, 14.18, 6.473], [-1.914, 8.742, 4.84], [1.661, 7.528, 4.614], [-2.95, 5.739, 4.297], [0.476, 6.648, 7.034], [-4.135, 15.414, 6.496], [0.129, 5.221, 4.772], [-3.249, 12.502, 6.823], [-1.592, 14.642, 7.646], [1.453, 11.545, 5.793], [-1.284, 10.222, 3.527], [-3.524, 12.671, 3.049], [-2.732, 19.676, 6.474], [-1.916, 14.238, 4.84], [1.66, 13.023, 4.613], [-2.949, 11.234, 4.296], [0.475, 12.143, 7.034], [-4.135, 20.91, 6.496], [0.129, 10.716, 4.772], [-3.25, 17.997, 6.824], [-1.592, 20.138, 7.646], [7.798, 6.05, 5.793], [5.062, 4.727, 3.527], [2.822, 7.175, 3.05], [3.613, 14.18, 6.473], [4.431, 8.742, 4.84], [8.006, 7.527, 4.614], [3.397, 5.739, 4.296], [6.82, 6.647, 7.034], [2.211, 15.415, 6.496], [6.475, 5.22, 4.772], [3.095, 12.502, 6.823], [4.752, 14.642, 7.647], [7.8, 11.546, 5.792], [5.061, 10.223, 3.527], [2.821, 12.671, 3.05], [3.614, 19.676, 6.474], [4.433, 14.239, 4.84], [8.008, 13.023, 4.613], [3.396, 11.235, 4.296], [6.822, 12.144, 7.033], [2.211, 20.911, 6.495], [6.475, 10.717, 4.772], [3.095, 17.999, 6.823], [4.753, 20.138, 7.647]], "held_atoms": [], "kicked_atoms": [43, 51], "direction_of_the_kick": [0, 0, 1], "moves_of_over_0.2_Å_by_the_end_of_the_trial_at_14.02_eV": {"S 0": [-0.06, 0.22, -0.05], "S 1": [-0.15, -0.95, 1.58], "S 2": [0.04, -0.03, 1.01], "S 6": [0.01, -0.08, 0.34], "S 7": [-0.05, -0.09, 0.22], "S 9": [0.24, 0.1, 0.11], "S 12": [0.06, 0.16, 0.32], "S 13": [0.16, -0.03, 0.88], "S 14": [0.16, -0.14, 0.2], "Mo 17": [-0.14, -0.22, 1.25], "Mo 18": [0.03, -0.08, 0.25], "O 22": [-0.47, -0.3, 0.78], "O 25": [0.37, -0.3, -0.02], "Mo 28": [-0.05, -0.22, -0.06], "O 33": [-0.19, -0.23, -0.05], "O 35": [0.72, 0.05, 0.16], "O 37": [-0.32, -0.1, 0.27], "Mo 40": [-0.09, 0.2, 0.05], "Mo 42": [0.17, 0.04, 0.13], "Mo 43": [-0.35, 0.67, 4.13], "O 45": [-0.25, 0.17, 0.05], "O 46": [0.07, 0.07, 0.19], "O 47": [0.2, -0.39, 0.36], "O 48": [0.92, 0.88, 3.06], "O 49": [-0.22, 0.07, 0.27], "O 50": [0.85, 0.8, 3.72], "O 51": [-2.06, 0.57, 4.52], "Mo 54": [-0.05, -0.24, 0.09], "O 56": [0.2, 0.39, 1.51], "O 57": [0.28, 0.12, 0.2], "O 58": [-0.26, -0.12, 0.25], "O 62": [-0.08, 0.15, 0.12]}}, "run_times": ["r²SCAN relaxation in VASP (64 atoms): 1,970 s on 16 vCPUs (Intel Xeon).", "single point in VASP (r²SCAN), 9 runs (60 to 64 atoms): 109 to 2,036 s each on 16 vCPUs (AMD EPYC, Intel Xeon).", "single points of a free atom or molecule in VASP, in several spin states (r²SCAN), 6 runs (2 to 4 atoms): 127 to 294 s each on 16 vCPUs (AMD EPYC, Intel Xeon).", "a leg of a r²SCAN trajectory in VASP, 22 runs (64 atoms): 835 to 5,182 s each on 16 vCPUs (AMD EPYC, Intel Xeon).", "single points in VASP (r²SCAN, r²SCAN+rVV10, PBEsol, RPBE), 2 runs (62 to 64 atoms): 181 to 956 s each on 16 vCPUs (AMD EPYC, Intel Xeon).", "single points of a free atom or molecule in VASP, in several spin states (r²SCAN, r²SCAN+rVV10, PBEsol, RPBE) (2 atoms): 490 s on 16 vCPUs (Intel Xeon).", "r²SCAN single point in VASP, with Bader's charges by critic2 (64 atoms): 244 s on 16 vCPUs (AMD EPYC).", "single points in VASP (r²SCAN, HSE06), 2 runs (62 to 64 atoms): 601 to 2,066 s each on 16 vCPUs (Intel Xeon).", "single points of a free atom or molecule in VASP, in several spin states (r²SCAN, HSE06) (2 atoms): 376 s on 16 vCPUs (Intel Xeon)."]}